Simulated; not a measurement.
{"formula": "Ca12MgCu6", "space_group": "Im-3", "property": "relaxed structure and formation energy", "method": {"name": "r²SCAN", "program": "dft", "known_error": "On alloys and other crystals with few anions or none in our tests, it missed measured formation enthalpies by 0.05 eV per atom and volumes by 1.5% on average. Its competing phases and elements may have used any of our builds. Put on one zero, their energies agreed within 0.13 meV per atom in nine of ten, but about one magnetic run in fifty ended in another state."}, "notes": ["A learned potential took the relaxation's first steps, and DFT finished it. No distortion of lower symmetry was looked for, except any that an order of spins or orbitals brings, so the crystal may be unstable against one.", "The hull is built from a list of measured and predicted phases of these elements, in the same method. Most of those were relaxed by a learned potential and then loosely by DFT, which in a few left the potential's cell as it was.", "In our tests the cohesive energies of 22 transition metals missed by 0.4 eV per atom on average, and a compound carries its elements' errors in proportion.", "The states at the Fermi level are averaged over about 0.1 eV.", "The formation energy is relative to fcc Ca, hcp Mg and fcc Cu.", "Our list of phases has no other structure of this formula, so none was compared."], "structure": {"cell": {"a": 10.405}, "sites": [["Ca", "24g", 0, 0.184, 0.3053], ["Mg", "2a", 0, 0, 0], ["Cu", "12e", 0.114, 0, 0.5]], "relaxed_in": "r²SCAN", "before_relaxation": {"source": "a calculated one from the Alexandria database", "space_group": "Im-3", "cell": {"a": 10.408}, "sites": [["Ca", "24g", 0, 0.1839, 0.3031], ["Mg", "2a", 0, 0, 0], ["Cu", "12e", 0.1164, 0, 0.5]]}}, "values": {"formation_energy_eV_per_atom": -0.051, "energy_above_hull_meV_per_atom": 38, "cohesive_energy_eV_per_atom": 2.69, "band_gap_eV": 0.0, "states_at_fermi_level_per_eV_per_atom": 0.68, "unenhanced_sommerfeld_coefficient_mJ_per_K2_per_mol_of_atoms": 1.61, "density_g_per_cm3": 2.61, "volume_Å3_per_atom": 29.64, "magnetic_order": "none", "dimensions_of_bonding": 3, "is_polar": false, "nearest_neighbours_Å": {"Cu–Cu": 2.37, "Ca–Cu": 2.92, "Ca–Mg": 3.71}, "neighbours": {"Ca": "3 Cu (1 at 2.92 and 2 at 3.03 Å) and 1 Mg at 3.71 Å", "Mg": "12 Ca at 3.71 Å [icosahedron]", "Cu": "1 Cu at 2.37 Å and 6 Ca (2 at 2.92 and 4 at 3.03 Å)"}, "shortest_distances_of_other_pairs_Å": {"Ca–Ca": 3.83}, "lowest_mixture_of_other_formulas": [{"formula": "Ca2Cu", "space_group": "Pnma", "share_of_atoms": 0.868, "formation_energy_eV_per_atom": -0.084, "structure_is_from": "the Materials Project"}, {"formula": "CaMg2", "space_group": "P6_3/mmc", "share_of_atoms": 0.079, "formation_energy_eV_per_atom": -0.131, "structure_is_from": "the Materials Project"}, {"formula": "CaCu", "space_group": "P2_1/m", "share_of_atoms": 0.053, "formation_energy_eV_per_atom": -0.108, "structure_is_from": "the Materials Project"}], "energy_above_that_mixture_meV_per_atom": 38}, "notes_on_the_results": {"notes": ["The relaxed crystal is itself among the listed phases, one from Alexandria.", "No lower state came from starting with parallel spins."]}, "run_times": {"relaxation_and_ground_state": ["The learned potential PET-MAD, first guess at the structure, which DFT may not use (19 atoms): 12 s on 4 vCPUs (Intel Xeon).", "r²SCAN single point, 4 runs (19 atoms): from 12 s (4×4×4 k-mesh, light settings) to 29 s (4×4×4 k-mesh, spin-polarised, light settings) on 4 vCPUs (AMD EPYC), summing to 92 s.", "r²SCAN relaxation, 2 runs (19 atoms): 11 s (6×6×6 k-mesh, 2 steps) and 13 s (5×5×5 k-mesh, 5 steps) on 16 vCPUs (AMD EPYC).", "r²SCAN single point with band energies (19 atoms, 5×5×5 k-mesh, bands at 35 k-points): 13 s on 16 vCPUs (AMD EPYC).", "Together these used 17 vCPU-minutes."]}}